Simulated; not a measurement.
{"molecule": "W(O)Me2", "what": "How dimethyloxotungsten ionises, takes up an electron and breaks into ions, in the gas", "formula": "C2H6OW", "ligands": {"Me": "methyl"}, "about": "Each species is calculated as one molecule in vacuum, in its lowest form found. Molecules are chosen to fill series, and some have never been made.", "series": ["The ions of M(O)Me2, in the gas", "The ions of W(O)X2, in the gas", "The ions of WOₙMe2, in the gas", "The ions of W(O)Meₙ, in the gas", "Ions by the loss of O from M(O)Me2, in the gas", "Ions by the loss of O from W(O)X2, in the gas", "Ions by the loss of O from W(O)Meₙ, in the gas", "Ions by the loss of Me from M(O)Me2, in the gas", "Ions by the loss of X from W(O)X2, in the gas", "Ions by the loss of Me from WOₙMe2, in the gas"], "method": {"program": "PySCF 2.15.1, with density fitting. Our own code converges most of its orbitals, by direct minimisation, moves the atoms, and does some of its sums in a faster order.", "structures": "Relaxed in ωB97X-D3(BJ) and def2-TZVP (def2-SVP on C and H past 12 atoms), with core potentials beyond Kr, and with diffuse s and p functions for an anion. Differences of its forces gave the harmonic vibrations. Hirshfeld's charges and spins rest on spherical, spin-restricted Hartree–Fock atoms in their ground configurations, with fractional fillings.", "search": "A neutral's shapes, conformers and spins were searched with the learned potential OrbMol-v2, and then with DFT. Each ion was relaxed in its likely spins, first in def2-SVP, from the neutral's structure, from forms that the potential proposed and, with up to 8 atoms, from stretched and bent ones. It's the lowest form that any start reached, even if its bonds changed. Other isomers weren't searched for, and may lie lower.", "energies": "Differences of single points on those structures, with all electrons and scalar relativity (X2C), in x2c-TZVPPall with diffuse s, p and d functions (on H, x2c-TZVPall with a diffuse s). Each electronic state is the lowest found in ωB97X-D3(BJ), and the other methods start from it. Open shells are unrestricted, and so is a singlet where that was found to lower it. The main method is ωB97M-V, whose VV10 term is added after convergence, and B2GP-PLYP is a double hybrid. Each species has the spin that is lowest in ωB97M-V, unless all three other functionals put another lower. PBE0, and r²SCAN more so, tend to spread a hole or an extra electron too widely, which makes such ions too stable. An anion counts only if it holds its electron, in ωB97M-V and at its own structure, since the energy of one that doesn't depends on the basis.", "CCSD(T)": "On BHandHLYP's determinant of the same state, in x2c-QZVPPall with diffuse s to f functions (on H, x2c-TZVPPall with diffuse s and p). The empty orbitals are cut to the natural ones with fillings over about 10⁻⁴, and MP2 adds the rest. The valence is correlated, with the outer core of groups 1 to 12 and the filled d shell of groups 13 and 14. It isn't extrapolated to a complete basis.", "shared_terms": "Every method's value includes the same spin–orbit shift, from two-component X2C with Boettger's screening, in a split-valence basis, with 30% exact and 70% non-collinear Slater exchange, whose spin part is scaled where a transition metal's spin would otherwise change. In tests that scaling itself lowered a state by up to 0.14 eV (2% of an ionisation energy), and which states had it isn't recorded. The shift can also miss much of a degenerate level's lowering, which matters most in small radicals of heavy metals. Adiabatic values and thresholds are for 0 K, with the same unscaled zero-point energies. Vertical ones have none. An affinity is positive where the anion lies below the neutral.", "neutrals_whose_search_was_refined_in_PBE0-D3(BJ)_in_dft": ["CH3"]}, "checks_against_measurements": ["On 24 measured vertical ionisation energies of transition metals' compounds (d⁰ and d¹⁰ halides and oxides, metallocenes and two carbonyls), ωB97M-V is off by a mean of 0.22 eV (2.3%), which passes the limit of 5% that was set beforehand, as do its trends. It had no case like this one, so this counts as unchecked.", "On 23 measured adiabatic ionisation energies of transition metals' compounds (small oxides, carbonyls, Cp compounds and three monofluorides), ωB97M-V is off by a mean of 0.22 eV (2.9%), which passes the limit of 5% that was set beforehand, as do its trends. It had no case like this one, so this counts as unchecked.", "On 36 measured adiabatic electron affinities of transition metals' compounds (mostly oxides and carbonyls, with only two halides), ωB97M-V is off by a mean of 0.20 eV (9.8%), which passes the limit of 12% that was set beforehand, as do its trends. It had no case like this one, so this counts as unchecked.", "On 14 measured vertical detachment energies (two thirds of them of metal halides' closed-shell anions), ωB97M-V is off by a mean of 0.13 eV (2.7%), but that is too few to judge. It gave no value for 1 more. Its mean signed error is -2.0%, and its largest is 0.22 eV. Its differences between related molecules are 17% off, and 5 of the 5 that are clearly not zero have the right sign. The other methods' mean errors are PBE0-D3(BJ) 11.1% on 14, r²SCAN-D4 15.0% on 14, B2GP-PLYP-D3(BJ) 5.4% on 14, CCSD(T) 1.2% on 14.", "On 16 measured thresholds of dissociative ionisation (of halomethanes, three hydrides and three carbonyls), ωB97M-V is off by a mean of 0.25 eV (2.1%), which passes the limit of 3% that was set beforehand, as do its trends. It had no case like this one, so this counts as unchecked.", "Vertical affinities and the other thresholds have no check of their own."], "check_of_the_search": "120 of these molecules, of up to 25 atoms, were drawn at random and calculated again from other starts, with twice the search. Of 63 main-group ones, 59 kept their ionisation energies and adiabatic affinity within 0.05 eV (about 0.5% of an ionisation energy), and in 1 a value changed by over 0.2 eV or only one search found the ion. Of 57 with a transition metal, 54 kept their ionisation energies and adiabatic affinity within 0.05 eV (about 0.5% of an ionisation energy), and in none a value changed by over 0.2 eV or only one search found the ion.", "check_in_a_second_code": "Psi4 1.11 repeated ωB97M-V's single points for 56 small molecules drawn at random, from its own first guess and with no search for the electronic state. Of 99 adiabatic ionisation energies and affinities, 88 agree within 0.02 eV (about 0.2% of an ionisation energy, or 1% of an affinity), and 9 differ by over 0.1 eV. In 8 of those Psi4's total energies are the higher, as they would be if it stopped in a higher state. The median difference is 0.3 meV. ", "doubts": ["Some of these results are doubtful; see the notes after them."], "ionisation": {"vertical_ionisation_energy": {"eV": {"ωB97M-V": 8.4, "PBE0-D3(BJ)": 8.36, "r²SCAN-D4": 8.22, "B2GP-PLYP-D3(BJ)": 8.25, "CCSD(T)": 8.36}, "agreement": "They agree on its sign, and span 0.18 eV (2% of ωB97M-V's).", "of_which_eV": {"spin–orbit": -0.02}}, "adiabatic_ionisation_energy": {"eV": {"ωB97M-V": 7.4, "PBE0-D3(BJ)": 7.31, "r²SCAN-D4": 7.17, "B2GP-PLYP-D3(BJ)": 7.18, "CCSD(T)": 7.35}, "agreement": "They agree on its sign, and span 0.23 eV (3% of ωB97M-V's).", "of_which_eV": {"zero-point": 0.02, "spin–orbit": -0.01}}, "the_ion's_relaxation_from_the_neutral's_structure_in_ωB97M-V_eV": -1.02, "the_orbital_that_is_emptied_in_ωB97M-V": {"percent_on": {"W 5d": 91, "H 1s": 7}, "rms_radius_Å": 1.4, "without_that_electron_it_is_a": "doublet"}}, "attachment": {"vertical_electron_affinity": {"eV": {"ωB97M-V": 1.04, "PBE0-D3(BJ)": 0.93, "r²SCAN-D4": 0.94, "B2GP-PLYP-D3(BJ)": 1.08, "CCSD(T)": 1.15}, "agreement": "They agree on its sign, and span 0.22 eV (21% of ωB97M-V's).", "of_which_eV": {"spin–orbit": 0.0}}, "adiabatic_electron_affinity": {"eV": {"ωB97M-V": 1.1, "PBE0-D3(BJ)": 0.97, "r²SCAN-D4": 0.99, "B2GP-PLYP-D3(BJ)": 1.15, "CCSD(T)": 1.24}, "agreement": "They agree on its sign, and span 0.27 eV (25% of ωB97M-V's).", "of_which_eV": {"zero-point": 0.05, "spin–orbit": 0.0}}, "anion's_vertical_detachment_energy": {"eV": {"ωB97M-V": 1.12, "PBE0-D3(BJ)": 0.99, "r²SCAN-D4": 1.01, "B2GP-PLYP-D3(BJ)": 1.14, "CCSD(T)": 1.22}, "agreement": "They agree on its sign, and span 0.23 eV (21% of ωB97M-V's).", "of_which_eV": {"spin–orbit": 0.01}}, "the_ion's_relaxation_from_the_neutral's_structure_in_ωB97M-V_eV": -0.01, "the_extra_electron's_orbital_in_the_relaxed_anion_in_ωB97M-V": {"percent_on": {"W 5d": 64, "W 6s": 30}, "rms_radius_Å": 1.8, "without_that_electron_it_is_a": "triplet"}}, "breaking": {"a_threshold_is": "The least energy that an electron has to bring, for two parts at rest in their lowest forms. An ion can appear later than that, since no barrier or rate of breaking is calculated, and attachment happens only at the molecule's resonances, which aren't calculated either. A negative threshold means that the step gives out energy. To break a bond into neutrals or an ion pair, an electron usually has to excite the molecule first, which can take several eV more than the energy given. Only the breaks that are listed were calculated, and another, such as one within a ligand or the loss of H2 or HX, may need less.", "breaks": [{"parts": [{"species": "WMe2", "name": "dimethyltungsten", "spins": {"WMe2": "quintet"}, "notes": ["Its ions weren't calculated here."]}, {"species": "O", "name": "oxygen atom", "spins": {"O": "triplet", "O⁺": "quartet", "O⁻": "doublet"}, "in_ωB97M-V_eV": {"adiabatic ionisation energy": 13.79, "adiabatic electron affinity": 1.47}}], "thresholds": [{"bond dissociation energy at 0 K": "W(O)Me2 → WMe2 + O", "eV": {"ωB97M-V": 7.62, "PBE0-D3(BJ)": 7.45, "r²SCAN-D4": 7.73, "B2GP-PLYP-D3(BJ)": 7.86, "CCSD(T)": 7.72}, "agreement": "They agree on its sign, and span 0.41 eV (5% of ωB97M-V's).", "of_which_eV": {"zero-point": -0.09, "spin–orbit": 0.06}}, {"dissociative ionisation": "e⁻ + W(O)Me2 → WMe2 + O⁺ + 2 e⁻", "eV": {"ωB97M-V": 21.41, "PBE0-D3(BJ)": 21.28, "r²SCAN-D4": 21.42, "B2GP-PLYP-D3(BJ)": 21.51, "CCSD(T)": 21.22}, "agreement": "They agree on its sign, and span 0.29 eV (1% of ωB97M-V's).", "of_which_eV": {"zero-point": -0.09, "spin–orbit": 0.06}, "dissociation_energy_of_W(O)Me2⁺_into_these_in_ωB97M-V_eV": 14.0}, {"dissociative attachment": "e⁻ + W(O)Me2 → WMe2 + O⁻", "eV": {"ωB97M-V": 6.15, "PBE0-D3(BJ)": 6.09, "r²SCAN-D4": 6.24, "B2GP-PLYP-D3(BJ)": 6.49, "CCSD(T)": 6.32}, "agreement": "They agree on its sign, and span 0.40 eV (7% of ωB97M-V's).", "of_which_eV": {"zero-point": -0.09, "spin–orbit": 0.06}, "dissociation_energy_of_W(O)Me2⁻_into_these_in_ωB97M-V_eV": 7.25}]}, {"parts": [{"species": "W(O)Me", "name": "methyloxotungsten", "spins": {"W(O)Me": "quartet", "W(O)Me⁺": "triplet", "W(O)Me⁻": "triplet"}, "in_ωB97M-V_eV": {"adiabatic ionisation energy": 7.57, "adiabatic electron affinity": 1.4}}, {"species": "CH3", "name": "methyl radical", "spins": {"CH3": "doublet", "CH3⁺": "singlet", "CH3⁻": "singlet"}, "in_ωB97M-V_eV": {"adiabatic ionisation energy": 9.74, "adiabatic electron affinity": 0.05}}], "thresholds": [{"bond dissociation energy at 0 K": "W(O)Me2 → W(O)Me + CH3", "eV": {"ωB97M-V": 3.32, "PBE0-D3(BJ)": 3.25, "r²SCAN-D4": 3.15, "B2GP-PLYP-D3(BJ)": 3.29, "CCSD(T)": 3.21}, "agreement": "They agree on its sign, and span 0.17 eV (5% of ωB97M-V's).", "of_which_eV": {"zero-point": -0.15, "spin–orbit": 0.01}}, {"dissociative ionisation": "e⁻ + W(O)Me2 → W(O)Me⁺ + CH3 + 2 e⁻", "eV": {"ωB97M-V": 10.89, "PBE0-D3(BJ)": 10.77, "r²SCAN-D4": 10.62, "B2GP-PLYP-D3(BJ)": 10.65, "CCSD(T)": 10.7}, "agreement": "They agree on its sign, and span 0.27 eV (2% of ωB97M-V's).", "of_which_eV": {"zero-point": -0.13, "spin–orbit": 0.02}, "dissociation_energy_of_W(O)Me2⁺_into_these_in_ωB97M-V_eV": 3.48}, {"dissociative ionisation": "e⁻ + W(O)Me2 → W(O)Me + CH3⁺ + 2 e⁻", "eV": {"ωB97M-V": 13.05, "PBE0-D3(BJ)": 13.24, "r²SCAN-D4": 13.3, "B2GP-PLYP-D3(BJ)": 13.06, "CCSD(T)": 13.02}, "agreement": "They agree on its sign, and span 0.28 eV (2% of ωB97M-V's).", "of_which_eV": {"zero-point": -0.11, "spin–orbit": 0.01}, "dissociation_energy_of_W(O)Me2⁺_into_these_in_ωB97M-V_eV": 5.65}, {"dissociative attachment": "e⁻ + W(O)Me2 → W(O)Me⁻ + CH3", "eV": {"ωB97M-V": 1.92, "PBE0-D3(BJ)": 2.07, "r²SCAN-D4": 2.02, "B2GP-PLYP-D3(BJ)": 1.96, "CCSD(T)": 1.79}, "agreement": "They agree on its sign, and span 0.28 eV (15% of ωB97M-V's).", "of_which_eV": {"zero-point": -0.18, "spin–orbit": -0.03}, "dissociation_energy_of_W(O)Me2⁻_into_these_in_ωB97M-V_eV": 3.02}, {"dissociative attachment": "e⁻ + W(O)Me2 → W(O)Me + CH3⁻", "eV": {"ωB97M-V": 3.26, "PBE0-D3(BJ)": 3.32, "r²SCAN-D4": 3.28, "B2GP-PLYP-D3(BJ)": 3.33, "CCSD(T)": 3.16}, "agreement": "They agree on its sign, and span 0.17 eV (5% of ωB97M-V's).", "of_which_eV": {"zero-point": -0.18, "spin–orbit": 0.01}, "dissociation_energy_of_W(O)Me2⁻_into_these_in_ωB97M-V_eV": 4.37}, {"ion pair": "e⁻ + W(O)Me2 → W(O)Me⁺ + CH3⁻ + e⁻", "eV": {"ωB97M-V": 10.83, "PBE0-D3(BJ)": 10.84, "r²SCAN-D4": 10.75, "B2GP-PLYP-D3(BJ)": 10.7, "CCSD(T)": 10.65}, "agreement": "They agree on its sign, and span 0.19 eV (2% of ωB97M-V's).", "of_which_eV": {"zero-point": -0.16, "spin–orbit": 0.02}}]}], "notes": ["Some or all of the channels that give an ion of WMe2 are missing here, and they may need much less than those given."]}, "structures": [{"species": "W(O)Me2", "spin": "triplet", "⟨S²⟩_in_ωB97M-V": 2.01, "spins_relaxed": ["singlet", "triplet"], "electronic_energies_of_other_low_spins_over_this_one_eV": {"singlet": {"ωB97M-V": 0.08, "PBE0-D3(BJ)": 0.2, "r²SCAN-D4": 0.15, "B2GP-PLYP-D3(BJ)": 0.01}}, "starts_relaxed": {"by the learned potential": 34, "by DFT": 2}, "in_ωB97X-D3(BJ)": {"parts": [{"part": "W", "count": 1, "Hirshfeld_charge_e": 0.65, "Hirshfeld_spin": 1.9}, {"part": "O", "count": 1, "distances_Å": {"W–O": 1.688}, "Hirshfeld_charge_e": -0.34, "Hirshfeld_spin": -0.03}, {"part": "Me", "count": 2, "distances_Å": {"W–C": 2.135}, "Hirshfeld_charge_e": -0.15, "Hirshfeld_spin": 0.07}], "angles_degrees": {"C–W–C": [119], "C–W–O": [120]}, "zero_point_energy_eV": 1.969, "atoms_Å": "W 0.000 0.000 0.000; O 1.620 -0.167 0.444; C -1.064 1.792 0.464; H -0.441 2.522 0.986; H -1.932 1.577 1.102; H -1.443 2.269 -0.450; C -1.004 -1.579 -1.028; H -1.868 -1.935 -0.451; H -0.351 -2.438 -1.211; H -1.381 -1.234 -2.001"}}, {"species": "W(O)Me2⁺", "spin": "doublet", "⟨S²⟩_in_ωB97M-V": 0.76, "spins_relaxed": ["doublet", "quartet"], "starts_relaxed": {"by the learned potential": 22, "by DFT": 3}, "in_ωB97X-D3(BJ)": {"parts": [{"part": "W", "count": 1, "Hirshfeld_charge_e": 0.98, "Hirshfeld_spin": 0.97}, {"part": "O", "count": 1, "distances_Å": {"W–O": 1.649}, "Hirshfeld_charge_e": -0.18, "Hirshfeld_spin": -0.02}, {"part": "Me", "count": 2, "distances_Å": {"W–C": 2.044}, "Hirshfeld_charge_e": 0.1, "Hirshfeld_spin": 0.02}], "angles_degrees": {"C–W–C": [114], "C–W–O": [106]}, "zero_point_energy_eV": 1.99, "atoms_Å": "W 0.000 0.000 0.000; O 1.624 -0.104 0.264; C -0.419 1.987 -0.229; H 0.438 2.655 -0.304; H -0.963 2.209 0.714; H -1.104 2.149 -1.070; C -0.389 -1.137 -1.654; H -0.919 -2.004 -1.206; H 0.479 -1.502 -2.202; H -1.079 -0.621 -2.331"}}, {"species": "W(O)Me2⁻", "spin": "doublet", "⟨S²⟩_in_ωB97M-V": 0.76, "spins_relaxed": ["doublet", "quartet"], "electronic_energies_of_other_low_spins_over_this_one_eV": {"quartet": {"ωB97M-V": 0.42, "PBE0-D3(BJ)": 0.34, "r²SCAN-D4": 0.34, "B2GP-PLYP-D3(BJ)": 0.56}}, "starts_relaxed": {"by the learned potential": 36, "by DFT": 4}, "in_ωB97X-D3(BJ)": {"parts": [{"part": "W", "count": 1, "Hirshfeld_charge_e": 0.11, "Hirshfeld_spin": 0.94}, {"part": "O", "count": 1, "distances_Å": {"W–O": 1.708}, "Hirshfeld_charge_e": -0.45, "Hirshfeld_spin": -0.02}, {"part": "Me", "count": 2, "distances_Å": {"W–C": 2.165}, "Hirshfeld_charge_e": -0.33, "Hirshfeld_spin": 0.04}], "angles_degrees": {"C–W–C": [124], "C–W–O": [118]}, "zero_point_energy_eV": 1.923, "atoms_Å": "W 0.000 0.000 0.000; O 1.630 0.067 0.506; C -1.256 1.722 0.379; H -0.677 2.496 0.899; H -2.118 1.467 1.015; H -1.640 2.162 -0.553; C -0.693 -1.802 -0.981; H -1.518 -2.276 -0.429; H 0.126 -2.529 -1.045; H -1.041 -1.601 -2.006"}}], "notes_on_the_results": {"doubts": ["CCSD(T) is unsure, since its triples move it by 0.60 eV for e⁻ + W(O)Me2 → WMe2 + O⁺ + 2 e⁻.", "The singlet of W(O)Me2 lies too close to its triplet to be sure of its spin."]}, "run_times": ["search over shapes, conformers and spins, with the learned potential OrbMol-v2, 3 runs (6 to 10 atoms): 19 to 32 s each on 4 vCPUs (AMD EPYC, Intel Xeon).", "ωB97X-D3(BJ) relaxations of a neutral species, with its vibrations, and its single points in four functionals and with spin–orbit coupling, and its ions at that structure, its Hartree–Fock orbitals and its dipole in small fields, in PySCF, 4 runs (1 to 10 atoms): 35 to 1,374 s each on 4 vCPUs (AMD EPYC).", "CCSD(T) in a quadruple-zeta basis, in PySCF, 6 runs (10 atoms): 406 to 754 s each on 16 vCPUs (AMD EPYC, Intel Xeon).", "search over the ions' shapes, conformers and spins, with the learned potential OrbMol-v2, 3 runs (4 to 10 atoms): 24 to 37 s each on 4 vCPUs (AMD EPYC, Intel Xeon).", "ωB97X-D3(BJ) relaxations of a cation, with its vibrations, and its single points in four functionals and with spin–orbit coupling, in PySCF, 4 runs (1 to 10 atoms): 7 to 966 s each on 4 vCPUs (AMD EPYC, Intel Xeon).", "ωB97X-D3(BJ) relaxations of an anion, with its vibrations, and its single points in four functionals and with spin–orbit coupling, in PySCF, 4 runs (1 to 10 atoms): 10 to 1,773 s each on 4 vCPUs (AMD EPYC).", "ωB97X-D3(BJ) relaxations of a neutral species, with its vibrations, and its single points in four functionals and with spin–orbit coupling, in PySCF (9 atoms): 671 s on 4 vCPUs (AMD EPYC).", "CCSD(T) in a quadruple-zeta basis, in PySCF, 7 runs (6 to 9 atoms): 187 to 308 s each on 8 vCPUs (AMD EPYC, Intel Xeon).", "CCSD(T) in a quadruple-zeta basis, in PySCF, 6 runs (1 to 4 atoms): 5 to 14 s each on 4 vCPUs (AMD EPYC)."]}